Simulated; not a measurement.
{"material": "amorphous SiO₂/largely crystalline HfO₂ with an oxide layer of 50% Li and 50% Nb", "family": "dipole layers between amorphous silica and largely crystalline hafnia", "design": {"dopant": "Li", "codopant": "Nb", "share": 50}, "added_cations_1e14_per_cm2": {"Li": 3.63, "Nb": 3.63}, "method": "Learned potentials made this structure. NEP89 quenched the two films, and PET-MAD relaxed them, and then, with every mass set to 25 u, melted the middle of the stack at 5000 K, held it at 3200 K for 4.5 ps, cooled it to 1400 K in 9 ps and then to 100 K, and relaxed it. r²SCAN at 500 eV (PAW, Γ point, dipole correction) then relaxed it for up to 12 steps, towards 0.12 eV/Å. Atoms tagged 0 stayed where the potentials put them, and those tagged 2 moved as one body. The undoped stacks' and crystalline oxides' values were calculated beforehand in the DFT code, with the same PAW files. A threshold shift is the vacuum step of a blank, which is the same stack with a layer of HfO₂, less this stack's.", "check_against_measurements": "This method missed its check: for six elements, differences between mean shifts were 0.32 V off, where 0.25 was allowed and predicting no change gives 0.44. That supports a large change's direction, and not its size. The other quantities are unchecked. No measured shift was compared for Li. No measured shift was compared for Nb.", "limits": "There is no silicon channel, gate metal or fixed charge, and the layer was put at the interface by hand. The potentials have no explicit long-range electrostatics. PET-MAD's energies favour large dipoles more than r²SCAN's do, so it probably exaggerates differences between layers. The slab's free faces can set its gap. The melt's height is fixed by an assumed volume for each oxide, which the added thickness mostly repeats.", "note": "This is one small glass. Its step scatters from glass to glass by 0.6 to 1.2 V, depending on the layer, so only the mean of many is a prediction. A state's shares are as the DFT code divides it among the atoms, and another division would give other shares.", "zero_of_the_shifts": "The blank only adds HfO₂ to HfO₂, which should shift nothing, yet its vacuum step lies 0.26 ± 0.05 V from that of the stack with no layer, for an unknown cause. So the zero of these shifts is unsure by about that much, and those from the blank were mostly more negative than the measured ones.", "threshold_shift_of_all_cells_V": {"mean": -0.575, "standard_error": 0.079, "cells": 125, "mean_from_the_stack_with_no_layer": -0.315}, "r2SCAN": {"vacuum_step_hafnia_less_silica_eV": -1.003, "slab_gap_eV": 3.315, "highest_filled_state_shares": {"Si": 0.0, "O": 0.94, "Hf": 0.05, "Li": 0.0, "Nb": 0.0}, "lowest_empty_state_shares": {"Si": 0.02, "O": 0.31, "Hf": 0.01, "Li": 0.0, "Nb": 0.65}, "threshold_shift_V": -1.08, "largest_force_left_eV_per_angstrom": 0.111, "dopants": {"Li": {"effective_coordination_number": 3.57, "oxygen_bond_angstrom": 1.967, "share_of_its_oxygens_on_Si": 0.46, "share_of_its_oxygens_on_Hf": 0.85}, "Nb": {"effective_coordination_number": 4.94, "oxygen_bond_angstrom": 1.93, "share_of_its_oxygens_on_Si": 0.35, "share_of_its_oxygens_on_Hf": 0.6}}, "Si_O_Si_bridges": 40, "oxygens_on_one_Si": 15, "O_O_bonds": 0}, "structure_from_the_learned_potentials": {"cell_angstrom": [10.5, 10.5, 29.0], "elements": "Si Si Si O O Si O Si O O O O O Si O Si O Si O O O Si O O Si O O O O O Si Si Si O Si Si O Si O O O O Si O Si O O O O O Si Si O O O Si Si O O O Si O O Si O O O O O O O O Hf O O O Hf O O O O O O O O O O O Hf Hf O O O O Hf O Hf Hf Hf Hf Hf O O O O Hf O Hf O Hf Hf O O O O Hf O O Hf O Hf Hf Hf O O Hf Hf O Hf Hf O O O O Hf O O O O O O O O O Li O O O O Nb Nb O Nb Li O O Li O Nb O O Li O O", "tags": "10000010011110101010001000001111110011000001101000111111111011110110100012221221221222211111122111212121121212221121112221122111221221211122122111111111111111111111", "positions_angstrom": [[3.505, 4.83, 11.4], [4.351, 6.326, 9.032], [2.448, 8.462, 8.183], [2.838, 4.144, 6.343], [7.627, 9.33, 5.485], [5.653, 1.527, 7.933], [5.168, 0.768, 9.235], [7.677, 0.293, 6.18], [6.146, 0.677, 6.613], [9.845, 4.051, 13.165], [6.686, 5.036, 12.357], [4.219, 6.074, 10.631], [10.293, 6.43, 17.779], [7.079, 5.138, 6.286], [5.873, 7.566, 12.166], [1.261, 4.443, 6.593], [2.132, 4.732, 10.554], [0.442, 7.311, 6.534], [4.633, 9.46, 10.94], [1.574, 8.473, 6.8], [0.241, 3.421, 5.792], [9.214, 2.897, 6.108], [7.979, 2.852, 11.756], [8.537, 1.519, 5.449], [8.112, 7.9, 6.116], [5.745, 7.101, 8.874], [7.882, 7.853, 7.736], [10.353, 6.924, 7.985], [10.266, 3.425, 10.375], [1.776, 2.918, 12.232], [0.072, 7.432, 9.514], [8.834, 8.726, 11.691], [6.992, 6.459, 11.764], [0.041, 6.011, 10.266], [7.291, 6.694, 8.726], [4.309, 4.074, 7.022], [7.395, 9.446, 11.425], [8.502, 6.961, 14.251], [3.362, 9.729, 8.531], [4.557, 2.524, 7.334], [8.149, 4.062, 5.724], [8.451, 0.153, 7.598], [8.473, 1.536, 8.466], [9.49, 8.372, 10.259], [3.956, 10.46, 9.864], [7.405, 5.312, 7.877], [1.453, 8.29, 9.48], [3.285, 7.091, 8.098], [7.002, 2.208, 8.536], [9.685, 7.836, 5.681], [5.862, 9.194, 11.984], [9.333, 2.298, 11.079], [7.654, 6.443, 10.274], [2.079, 6.586, 14.955], [4.719, 6.356, 18.191], [0.439, 10.232, 16.294], [3.094, 2.102, 11.764], [9.037, 1.198, 9.942], [0.154, 9.204, 17.576], [4.376, 4.826, 8.456], [0.448, 2.855, 13.145], [4.105, 3.308, 11.321], [3.554, 5.252, 12.99], [0.718, 4.603, 9.811], [0.984, 4.418, 8.213], [2.915, 1.003, 10.565], [3.563, 1.28, 13.061], [9.368, 2.627, 7.706], [9.788, 9.372, 12.74], [7.318, 6.586, 5.551], [1.026, 5.926, 5.955], [5.529, 4.662, 6.096], [1.122, 9.768, 19.452], [3.857, 6.367, 21.728], [6.344, 1.121, 23.488], [3.857, 9.867, 21.73], [6.982, 2.952, 19.33], [6.386, 6.368, 21.531], [1.139, 6.363, 21.552], [5.307, 4.501, 19.9], [6.343, 4.618, 23.485], [3.545, 1.113, 23.548], [5.179, 8.206, 19.851], [8.784, 8.115, 23.551], [1.099, 4.614, 23.508], [6.344, 8.124, 23.481], [9.113, 2.86, 21.736], [5.474, 2.792, 17.896], [7.062, 10.02, 19.578], [1.103, 6.384, 19.39], [7.953, 1.2, 19.89], [10.486, 4.627, 19.904], [7.996, 5.446, 14.514], [6.386, 9.874, 21.527], [2.396, 6.364, 23.131], [7.768, 8.119, 19.764], [6.643, 6.5, 19.326], [1.973, 2.683, 16.281], [10.231, 1.112, 22.031], [6.415, 8.548, 16.296], [7.637, 9.865, 23.116], [1.186, 9.189, 15.319], [1.14, 9.865, 21.55], [5.342, 0.776, 19.563], [0.951, 2.58, 14.628], [2.395, 2.863, 23.131], [8.197, 2.613, 17.694], [10.228, 4.612, 22.034], [7.098, 7.196, 17.436], [7.637, 6.365, 23.118], [2.396, 9.864, 23.132], [9.113, 9.863, 21.734], [10.48, 8.109, 19.929], [4.709, 9.313, 17.258], [6.388, 2.863, 21.528], [1.175, 3.052, 19.368], [2.961, 2.466, 18.304], [5.866, 2.781, 13.856], [7.636, 2.861, 23.117], [3.544, 8.114, 23.547], [4.975, 4.617, 22.012], [4.32, 0.931, 17.829], [4.142, 4.367, 18.299], [1.141, 2.858, 21.549], [3.859, 2.866, 21.732], [0.766, 7.394, 16.31], [7.964, 1.242, 16.384], [6.171, 0.514, 15.718], [4.974, 8.118, 22.01], [4.976, 1.117, 22.011], [2.93, 10.114, 18.67], [1.1, 8.116, 23.508], [8.783, 4.611, 23.549], [7.47, 9.971, 17.537], [10.229, 8.115, 22.033], [7.743, 4.826, 19.178], [0.434, 1.138, 19.779], [9.565, 0.276, 15.644], [1.1, 1.116, 23.508], [8.786, 1.111, 23.55], [2.48, 4.771, 19.354], [9.114, 6.364, 21.739], [3.543, 4.616, 23.546], [3.808, 1.582, 15.823], [9.139, 7.933, 18.472], [5.645, 10.117, 13.29], [2.475, 8.019, 19.91], [7.584, 8.171, 14.754], [4.921, 7.055, 15.301], [7.88, 3.785, 13.462], [5.034, 1.258, 14.291], [2.301, 7.118, 17.638], [3.786, 8.113, 18.542], [9.363, 4.596, 18.071], [0.651, 3.516, 17.495], [1.341, 0.902, 16.864], [0.566, 8.521, 13.691], [10.142, 1.631, 12.364], [3.696, 5.809, 14.826], [10.009, 7.142, 14.726], [8.2, 2.424, 14.7], [9.403, 0.398, 13.67], [3.459, 4.411, 16.163], [8.397, 7.172, 12.507]]}, "structure_after_r2SCAN": {"cell_angstrom": [10.5, 10.5, 29.0], "elements": "Si Si Si O O Si O Si O O O O O Si O Si O Si O O O Si O O Si O O O O O Si Si Si O Si Si O Si O O O O Si O Si O O O O O Si Si O O O Si Si O O O Si O O Si O O O O O O O O Hf O O O Hf O O O O O O O O O O O Hf Hf O O O O Hf O Hf Hf Hf Hf Hf O O O O Hf O Hf O Hf Hf O O O O Hf O O Hf O Hf Hf Hf O O Hf Hf O Hf Hf O O O O Hf O O O O O O O O O Li O O O O Nb Nb O Nb Li O O Li O Nb O O Li O O", "tags": "10000010011110101010001000001111110011000001101000111111111011110110100012221221221222211111122111212121121212221121112221122111221221211122122111111111111111111111", "positions_angstrom": [[3.59, 4.767, 11.348], [4.351, 6.326, 9.032], [2.448, 8.462, 8.183], [2.838, 4.144, 6.343], [7.627, 9.33, 5.485], [5.653, 1.527, 7.933], [5.206, 0.728, 9.218], [7.677, 0.293, 6.18], [6.146, 0.677, 6.613], [10.018, 3.955, 13.157], [6.853, 4.948, 12.36], [4.228, 6.078, 10.626], [10.628, 6.22, 17.702], [7.079, 5.138, 6.286], [5.993, 7.468, 12.164], [1.261, 4.443, 6.593], [2.185, 4.703, 10.548], [0.442, 7.311, 6.534], [4.76, 9.381, 10.908], [1.574, 8.473, 6.8], [0.241, 3.421, 5.792], [9.214, 2.897, 6.108], [8.112, 2.754, 11.79], [8.537, 1.519, 5.449], [8.112, 7.9, 6.116], [5.745, 7.101, 8.874], [7.882, 7.853, 7.736], [10.353, 6.924, 7.985], [10.353, 3.378, 10.367], [1.937, 2.86, 12.205], [0.102, 7.4, 9.512], [8.942, 8.649, 11.704], [7.124, 6.371, 11.768], [0.091, 5.985, 10.273], [7.291, 6.694, 8.726], [4.309, 4.074, 7.022], [7.505, 9.378, 11.474], [8.748, 6.843, 14.209], [3.362, 9.729, 8.531], [4.557, 2.524, 7.334], [8.149, 4.062, 5.724], [8.451, 0.153, 7.598], [8.473, 1.536, 8.466], [9.513, 8.337, 10.229], [4.03, 10.389, 9.869], [7.405, 5.312, 7.877], [1.473, 8.267, 9.482], [3.285, 7.091, 8.098], [7.002, 2.208, 8.536], [9.685, 7.836, 5.681], [5.965, 9.093, 11.982], [9.454, 2.233, 11.072], [7.701, 6.405, 10.249], [2.376, 6.383, 14.917], [5.065, 6.156, 18.112], [0.766, 10.041, 16.215], [3.257, 2.062, 11.727], [9.081, 1.175, 9.918], [0.489, 9.013, 17.496], [4.376, 4.826, 8.456], [0.616, 2.766, 13.126], [4.208, 3.261, 11.15], [3.739, 5.081, 12.949], [0.771, 4.578, 9.816], [0.984, 4.418, 8.213], [2.996, 0.901, 10.606], [3.843, 1.337, 13.027], [9.368, 2.627, 7.706], [9.974, 9.243, 12.708], [7.318, 6.586, 5.551], [1.026, 5.926, 5.955], [5.529, 4.662, 6.096], [1.473, 9.569, 19.378], [4.238, 6.161, 21.656], [6.725, 0.914, 23.415], [4.238, 9.66, 21.658], [7.314, 2.758, 19.27], [6.767, 6.161, 21.458], [1.52, 6.157, 21.48], [5.655, 4.287, 19.827], [6.724, 4.412, 23.413], [3.926, 0.907, 23.476], [5.544, 8.002, 19.768], [9.165, 7.908, 23.479], [1.48, 4.407, 23.436], [6.725, 7.917, 23.408], [9.494, 2.654, 21.664], [5.81, 2.597, 17.816], [7.422, 9.829, 19.511], [1.443, 6.172, 19.312], [8.308, 1.001, 19.827], [10.855, 4.426, 19.834], [8.187, 5.355, 14.502], [6.767, 9.668, 21.454], [2.777, 6.158, 23.059], [8.131, 7.919, 19.682], [6.997, 6.309, 19.252], [2.257, 2.503, 16.199], [10.612, 0.906, 21.959], [6.723, 8.367, 16.264], [8.018, 9.659, 23.043], [1.473, 8.999, 15.212], [1.522, 9.659, 21.478], [5.697, 0.588, 19.491], [1.156, 2.422, 14.586], [2.776, 2.656, 23.059], [8.533, 2.434, 17.651], [10.609, 4.405, 21.961], [7.446, 7.012, 17.354], [8.018, 6.158, 23.046], [2.776, 9.658, 23.06], [9.494, 9.656, 21.662], [10.85, 7.903, 19.849], [5.012, 9.125, 17.178], [6.769, 2.657, 21.456], [1.54, 2.849, 19.303], [3.296, 2.268, 18.228], [6.124, 2.733, 13.911], [8.017, 2.655, 23.045], [3.925, 7.908, 23.475], [5.356, 4.41, 21.94], [4.664, 0.739, 17.762], [4.485, 4.171, 18.226], [1.522, 2.652, 21.477], [4.24, 2.659, 21.66], [1.07, 7.204, 16.238], [8.291, 1.078, 16.338], [6.463, 0.442, 15.678], [5.355, 7.912, 21.937], [5.357, 0.91, 21.939], [3.289, 9.918, 18.643], [1.481, 7.909, 23.436], [9.164, 4.405, 23.477], [7.777, 9.796, 17.46], [10.61, 7.908, 21.961], [8.086, 4.633, 19.128], [0.798, 0.93, 19.709], [9.892, 0.114, 15.594], [1.481, 0.91, 23.436], [9.167, 0.904, 23.478], [2.833, 4.578, 19.268], [9.495, 6.158, 21.667], [3.924, 4.41, 23.474], [4.08, 1.397, 15.771], [9.496, 7.718, 18.411], [5.73, 9.969, 13.312], [2.846, 7.819, 19.865], [7.88, 8.096, 14.698], [5.216, 6.859, 15.238], [8.037, 3.668, 13.49], [5.294, 1.163, 14.277], [2.62, 6.952, 17.569], [4.114, 7.914, 18.486], [9.695, 4.376, 17.996], [0.965, 3.296, 17.444], [1.7, 0.691, 16.777], [0.786, 8.337, 13.599], [10.316, 1.549, 12.31], [3.996, 5.614, 14.774], [10.272, 6.97, 14.65], [8.474, 2.3, 14.692], [9.751, 0.272, 13.654], [3.747, 4.212, 16.104], [8.551, 7.076, 12.473]]}, "run_times": ["melt and quench of 2 cells with the learned potential PET-MAD, 64 runs (164 atoms): 2,127 to 5,883 s each on 4 vCPUs (AMD EPYC, Intel Xeon).", "r²SCAN relaxation, 125 runs (164 atoms): 100 to 627 s each on 16 vCPUs (AMD EPYC, Intel Xeon).", "HSE06 single point, 4 runs (164 atoms): 667 to 823 s each on 16 vCPUs (AMD EPYC, Intel Xeon)."]}